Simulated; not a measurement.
{"formula": "Y5ScAl3", "space_group": "P-62m", "property": "orbital make-up of the electronic states", "method": {"name": "r²SCAN, with Löwdin's projections of the states", "program": "our DFT code", "known_error": "In our tests on 61 crystals, our DFT code and VASP agreed within 0.05 eV on a centre and 1 point on a share nine times in ten, but another choice of orbitals often changes a share by 10 to 60% of itself, and typically moves a centre by 0.1 eV, or by 0.3 for an early metal's d and 0.7 for a metal's p."}, "notes": ["Our DFT code projects the states on free atoms' orbitals, made orthogonal by Löwdin's method, and our own script averages over energy, so counts and shares are approximate.", "A shell's centre is the mean energy of the middle 80% of its filled states, over all its element's atoms, and its marks are the means around their 10% and 90% points. Its count includes its share of the bonds, so a formally empty shell has one too.", "Energies are from the Fermi level, and states are counted down to −17 eV. A shell may have gaps between its marks, so its centre is a mean and needn't be a level. Weight in a distant band can pull a mark far out, and the centre too.", "Densities of states are of both spins, and are converged to about 5%, except beside narrow peaks and in dips. Those at the Fermi level are averaged over about 0.1 eV, so beside a steep edge they take in its tail.", "The rest of the states lies in shells that aren't named, such as most elements' outer s, or in no orbital, as between the atoms. Most metals' empty p shells aren't projected on, so their neighbours' counts and shares take in part of that weight.", "The d shells of Y and Sc are wide enough to take in part of the neighbours' states, so their weight in the filled states and at the Fermi level can be too high."], "caution": "The crystal's structure or ground state is in some doubt; see the notes after the results.", "values": {"filled_shells": {"Y 4d": {"electrons_per_atom": 2.1, "centre_eV": -1.41, "lower_mark_eV": -4.1, "upper_mark_eV": -0.2}, "Sc 3d": {"electrons_per_atom": 1.7, "centre_eV": -0.96, "lower_mark_eV": -2.9, "upper_mark_eV": -0.1}, "Al 3p": {"electrons_per_atom": 2.5, "centre_eV": -1.56, "lower_mark_eV": -3.1, "upper_mark_eV": -0.6}}, "states_at_the_fermi_level_per_eV_per_atom": 0.61, "mean_states_per_eV_per_atom_in_ranges_from_the_fermi_level": {"−1.5 to 0 eV": 0.94, "−0.3 to 0 eV": 0.78, "0 to 0.3 eV": 0.66, "0 to 1.5 eV": 0.84}, "shares_at_the_fermi_level_percent": {"Y 4d": 67, "Sc 3d": 15, "Al 3p": 11, "the rest": 6}, "states_at_the_fermi_level_per_eV_per_atom_of_its_element": {"Y 4d": 0.74, "Sc 3d": 0.84, "Al 3p": 0.2}}, "structure": {"cell": {"a": 9.028, "c": 6.588}, "sites": [["Y", "3f", 0.3048, 0, 0], ["Y", "3g", 0.6629, 0, 0.5], ["Y", "4h", "1/3", "2/3", 0.2389], ["Sc", "2e", 0, 0, 0.276], ["Al", "3f", 0.6445, 0, 0], ["Al", "3g", 0.3245, 0, 0.5]], "relaxed_in": "r²SCAN", "starting_structure": "a calculated one from the Alexandria database"}, "ground_state": {"method": "r²SCAN", "program": "our DFT code", "energy_above_hull_meV_per_atom": 20, "magnetic_order": "ferromagnetic", "kind_of_order_is_decided_in_this_method": false}, "notes_on_the_results": {"notes": ["Within 1.5 eV of the Fermi level the density of states, per eV and atom and averaged over about 0.1 eV, is highest (1.46) at −0.90 eV. It stays above half of that from −1.63 to −0.63 eV, which reaches beyond those 1.5 eV. Within 1.5 eV of the Fermi level it is lowest (0.58) at −0.50 eV.", "The remaining notes are on the crystal's structure and ground state.", "The crystal's relaxation began in space group P6_3/mcm with 18 atoms in the primitive cell, and didn't keep that symmetry.", "The magnetic order is undecided, since an order that lay near or below parallel spins in rougher runs has no final run on this structure. DFT often gives a metal weak moments that the real one lacks, so this one's may not be real."]}, "run_times": {"this_property": ["Our DFT code, r²SCAN single point with density of states (36 atoms, 75 k-points, 405-point k-mesh for the density of states, spin-polarised): 14 min on 16 vCPUs (Intel Xeon)."]}}